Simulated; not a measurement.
{"formula": "GeO2", "space_group": "P4_2/mnm", "property": "the elastic constants, and the bulk, shear and Young's moduli", "method": {"name": "small strains, starting from the crystal as relaxed in vdW-DF3-opt2", "program": "VASP 6.6.1", "run_in": "vdW-DF3-opt2", "as_run": ["VASP strained the relaxed crystal, in vdW-DF3-opt2."], "by_quantity": ["bulk modulus: vdW-DF3-opt2, Hill's mean"], "in_general": "The cell is strained slightly along each independent direction, its atoms are relaxed, and the elastic constants are read from the stresses, in the ground state's own method and magnetic order. The moduli are Hill's means for a dense polycrystal at 0 K. They say how a perfect crystal gives at first, and nothing of when it yields or breaks. Our DFT code, VASP or ABINIT gives the forces and stresses, and our own scripts fit the constants to them. Outside our DFT code they also relax the atoms, and they correct VASP's stress for its cutoff."}, "notes": ["VASP strained the relaxed crystal, in vdW-DF3-opt2."], "structure": {"cell": {"a": 4.441, "c": 2.897}, "sites": [["Ge", "2a", 0, 0, 0], ["O", "4f", 0.3063, 0.3063, 0]], "relaxed_in": "vdW-DF3-opt2", "starting_structure": "a measured one from the Crystallography Open Database"}, "values": {"bulk_modulus_in_GPa": 222, "shear_modulus_in_GPa": 128, "Young's_modulus_in_GPa": 322}, "notes_on_the_results": {"notes": ["Elastic constants in GPa (atoms relaxed under strains of about 1%, x along a and y in the plane of a and b): C₁₁ = 280, C₁₂ = 171, C₁₃ = 159, C₃₃ = 518, C₄₄ = 139, C₆₆ = 241.", "A polycrystal, by Hill's mean: bulk modulus 222 GPa, shear modulus 128 GPa, Young's modulus 322 GPa, Poisson's ratio 0.26."]}, "run_times": {"this_calculation": ["The learned potential PET-OMat, finite-difference Hessian to precondition DFT's relaxation, 5 runs (6 atoms): 8 to 13 s each on 4 vCPUs (AMD EPYC), summing to 57 s.", "VASP, vdW-DF3-opt2 relaxation in a fixed cell for the elastic constants, 5 runs (6 atoms, 300 k-points): from 46 s (2 steps) to 2.0 min (4 steps) on 16 vCPUs, summing to 6.4 min.", "Together these used 1.8 vCPU-hours."]}}